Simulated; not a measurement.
{"formula": "NaSbO3", "space_group": "Fd-3m", "property": "lattice thermal conductivity", "of": {"temperature_K": 600}, "method": {"name": "the phonons' Boltzmann equation with three-phonon, four-phonon and isotope scattering, and wave-like tunnelling between branches, on forces from r²SCAN", "program": "The DFT code, phono3py 4.13 and FourPhonon 1.3, with our own scripts for the force constants", "known_error": "In our tests near 300 K, some in PBEsol, crystals that were too anharmonic for this method or had imaginary modes came out at 0.3 to 4 times the measured value."}, "notes": ["The crystal is taken as perfectly ordered, and any mixing of its elements on one kind of site, as in a solid solution, would usually lower the conductivity, and greatly if their masses differ widely.", "Wavevectors q are in the reciprocal axes of the conventional cell.", "The values leave out spin–orbit coupling.", "The remaining notes are on the crystal's structure and ground state.", "A real form can lie above another if it is made at high pressure or temperature. DFT can also misrank two forms, as r²SCAN puts rutile above anatase, and hcp Co above bcc.", "The gap in r²SCAN is typically 20 to 30% too narrow, by our tests."], "caution": "Some of these results are doubtful; see the notes after them.", "values": {"conductivity_W_per_m_K": null}, "structure": {"origin_choice": 2, "cell": {"a": 10.261}, "sites": [["Na", "16c", 0, 0, 0], ["Sb", "16d", 0.5, 0.5, 0.5], ["O", "48f", 0.4236, 0.125, 0.125]], "relaxed_in": "r²SCAN", "starting_structure": "a calculated one from the Materials Project"}, "ground_state": {"method": "r²SCAN", "program": "dft", "energy_above_hull_meV_per_atom": 40, "magnetic_order": "none"}, "notes_on_the_results": {"notes": ["The conductivity isn't settled, since at 600 K the calculated widths of its phonons are on average 9.2% of their frequencies, and we trust this perturbation theory only up to 8%. Without four-phonon scattering, whose calculated rates are unsure once they are so high, the mean width would be 4.4%. The fitted force constants give no imaginary phonon.", "The solution itself came to 2.15 W/(m K), as a mean over directions. That and the figures below may be far off, and count as no values. In our tests, crystals that were too anharmonic mostly came out at 0.4 to 0.9 times their measured conductivities, but CuI at 4 times. The force constants were fitted to the forces in 34 randomly displaced supercells, with Born charges found by perturbation theory with r²SCAN.", "The heat capacity is 2.84 MJ/(m³ K). In displacements as large as classical thermal motion's, the cubic forces are 20% of the harmonic ones. The strongest bonds set that figure, which says little of a loosely held atom. Over all the modes, most of which carry little heat, the phonons' widths are on average 9.2% of their frequencies, and would be 4.4% without four-phonon scattering. Four-phonon collisions make 18% of the scattering of those that carry the heat.", "Half of the heat is carried by phonons below 69 cm⁻¹, and nine tenths below 398, in a spectrum that reaches 840 and whose widest gap runs from 514 to 613. Half is carried by free paths of over 13 nm, in modes that hold 0.53% of the heat capacity. Half is carried by phonons that are faster than 3.7 km/s, and half by those that live longer than 3.6 ps. These medians follow whichever modes still carry the heat, so more scattering can raise them.", "By frequency, in steps of 100 cm⁻¹ from zero, the shares of the heat are 76, 7, 4, 4, 4, 0 and 3%, with 3% above 700. By branch, counted from the lowest at each wavevector, the first 6 carry 21, 29, 27, 1, 0 and 0%, and the other 54 together 22%.", "These are the 8 modes with the largest shares of the heat on this mesh of 343 wavevectors, each with its number of equivalent wavevectors, its frequency, speed and lifetime, and their joint share: branch 3 at q = (1/7, 1/7, 1/7), ×8, 57 cm⁻¹, 6.9 km/s, 4.2 ps, 8.8%; branch 3 at q = (2/7, 2/7, 0), ×12, 86 cm⁻¹, 5.3 km/s, 4.7 ps, 6.7%; branch 1 at q = (1/7, 1/7, 1/7), ×8, 32 cm⁻¹, 3.7 km/s, 11 ps, 6.5%; branch 2 at q = (1/7, 1/7, 1/7), ×8, 32 cm⁻¹, 3.7 km/s, 11 ps, 6.5%; branch 3 at q = (2/7, 0, 0), ×6, 62 cm⁻¹, 6.4 km/s, 5.2 ps, 6.4%; branch 2 at q = (3/7, 1/7, 1/7), ×24, 62 cm⁻¹, 3.8 km/s, 3.9 ps, 5.1%; branch 1 at q = (2/7, 2/7, 0), ×12, 49 cm⁻¹, 3.4 km/s, 6.4 ps, 3.8%; branch 3 at q = (3/7, 1/7, 1/7), ×24, 98 cm⁻¹, 4.4 km/s, 2.1 ps, 3.7%. The modes nearest Γ also stand for the longer waves that the mesh misses, so their shares, and those of the lowest frequencies, depend on the mesh. The four-phonon rates are sampled at random, so the lifetime and share of a mode that is scattered mostly that way can be far off.", "It would be 27% higher without four-phonon scattering, the same with one isotope of each element, and the same by relaxation times. Tunnelling between modes gives 31% of it, or 0.66 W/(m K), which is left out of the shares of the heat above. Our own correction for the longest sound waves, which phono3py's mesh samples poorly, gives 12% of the conductivity. In grains of 100 nm, whose walls scatter every phonon, it is 1.91 W/(m K), or 89% as much. That includes 0.66 W/(m K) of tunnelling, which was calculated again with the walls' scattering added to the modes' widths. Of the heat in those grains, tunnelling aside, half is carried below 78 cm⁻¹ and nine tenths below 423, and the lowest three branches carry 73%. Tunnelling isn't calculated again for the mean values without four-phonon scattering and with one isotope of each element, but is held at 0.66 W/(m K).", "By the fitted force constants, the lowest optical mode at Γ is 118 cm⁻¹, with 93% of its kinetic energy on Na; and the lowest mode of the waves that double the cell, at X, is 63 cm⁻¹, with 50% of its kinetic energy on O and 44% on Sb. A mode can be low because its atoms are heavy, so these shares needn't show which atom is held most loosely.", "At 600 K its phonons are strongly damped. Heat then also shifts their frequencies, which is left out, and can change the value by a third or more.", "A separate calculation of its harmonic spectrum, by frozen waves, found no imaginary mode at its own wavevectors.", "The remaining notes are on the crystal's structure and ground state.", "The crystal lies 40 meV per atom above another structure of this formula, a measured one (COD 9005220) in space group R-3."]}, "run_times": {"this_property": ["Drawing of randomly displaced supercells: 1 s on 4 vCPUs (AMD EPYC).", "r²SCAN single point, 24 runs: from 7 s (100 atoms, 2 k-points) to 29 s (100 atoms, 2×2×2 k-mesh) on 16 vCPUs (Intel Xeon), summing to 5.1 min.", "r²SCAN single point, 14 runs: from 17 s (60 atoms, 4 k-points) to 25 s (80 atoms, 2 k-points) on 4 vCPUs (Intel Xeon), summing to 4.8 min.", "r²SCAN DFPT permittivity and Born charges with their ground state (20 atoms, 4×4×4 k-mesh, further k-points of its own for the field's response): 11 s on 16 vCPUs (Intel Xeon).", "phono3py and FourPhonon, phonon Boltzmann transport with three-phonon scattering and randomly sampled four-phonon processes, after a fit of force constants to given forces (20 atoms, 343 three-phonon q-points): 63 s on 16 vCPUs (Intel Xeon).", "Together these used 2.0 vCPU-hours."]}}